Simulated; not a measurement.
{"formula": "ScCo3Si2", "space_group": "P6/mmm", "property": "surface energy and work function", "of": {"face": "(1 1 -2 1)", "terminations": ["Co, with ScCo2Si2 at 1.02 Å beneath it as cut", "ScCo2Si2, with Co at 1.02 Å beneath it as cut"]}, "method": {"name": "r²SCAN on a slab", "program": "dft", "known_error": "In our r²SCAN tests, work functions were 0.2 eV too low on average and up to 0.7 (37 faces of 16 crystals), and five elements' mean surface energies within 21% of measurement; compounds' are untested."}, "notes": ["The slab has no spin, so any moment that Co would take up at the face is left out.", "The surface stress is rough: in our test on one face of a metal, it went from 0.8 to 1.9 N/m with the mesh and the thickness.", "The slab's two sides differ, so its energy and stress are their means, and any pair of numbers is in the order of the terminations.", "The slab is bare and stoichiometric. A learned potential (PET-OMat) chose its cut and starting positions, from which r²SCAN relaxed it, with its middle held. A reconstruction may have been missed, and no other thickness was tried.", "The remaining notes are on the crystal's structure and ground state.", "r²SCAN puts the magnetic metals Cr, Fe and Co too low in energy beside many of their compounds, so one that has been made can seem unstable, most of all where that element is among its competing phases."], "structure": {"cell": {"a": 4.992, "c": 3.496}, "sites": [["Sc", "1a", 0, 0, 0], ["Co", "3g", 0.5, 0, 0.5], ["Si", "2c", "1/3", "2/3", 0]], "relaxed_in": "r²SCAN", "starting_structure": "a calculated one from the Open Quantum Materials Database", "slab": {"atoms": 36, "thickness_A": 12.2, "surface_cell": {"a": 6.09, "b": 6.09, "gamma": 90.4}}}, "values": {"mean_surface_energy_J_per_m2": 2.29, "work_function_eV": [4.83, 4.63], "mean_tensile_surface_stress_averaged_over_directions_N_per_m": 2.6, "outer_atoms_move_out_from_slab_middle_A": [{"Co": -0.44}, {"Co": -0.14, "Si": 0.2, "Sc": -0.27}]}, "ground_state": {"method": "r²SCAN", "program": "dft", "energy_above_hull_meV_per_atom": 32, "magnetic_order": "none"}, "notes_on_the_results": {"notes": ["The cut breaks 21.5 Sc–Co (3.05 Å), 16.2 Co–Si (2.27 Å), 10.8 Co–Co (2.50 Å), 10.8 Sc–Si (2.88 Å) and 2.7 Sc–Sc (3.50 Å) bonds per nm², for the two new faces together.", "Another cut of this face gives 2.28 J/m²."]}, "run_times": {"this_property": ["The learned potential PET-OMat, first guess at the structure, which DFT may not use (6 atoms): 10 s on 4 vCPUs (AMD EPYC).", "The learned potential PET-OMat, screening and relaxations of candidate slabs, 3 runs (at most 112 atoms): from 69 s (1 face) to 3.9 min (11 faces) on 16 vCPUs (AMD EPYC), summing to 6.3 min.", "r²SCAN relaxation in a fixed cell, 2 runs (cell with vacuum): 2.5 min (24 atoms, 88 k-points, 4 steps) and 4.1 min (36 atoms, 36 k-points, 7 steps) on 4 vCPUs (Intel Xeon 6975P-C).", "r²SCAN relaxation in a fixed cell, 3 runs (cell with vacuum): from 29 s (24 atoms, 64 k-points, 5 steps) to 3.8 min (48 atoms, 40 k-points, 6 steps) on 16 vCPUs, summing to 5.7 min.", "r²SCAN single point, 6 runs: from 25 s (6 atoms, 2,299 k-points) to 2.8 min (24 atoms, 176 k-points, cell with vacuum) on 4 vCPUs, summing to 8.0 min.", "r²SCAN single point, 4 runs: from 28 s (12 atoms, 1,463 k-points) to 2.7 min (72 atoms, 45 k-points, cell with vacuum) on 16 vCPUs, summing to 6.1 min.", "Together these used 5.8 vCPU-hours.", "These runs were for 5 cuts of its faces together."]}}